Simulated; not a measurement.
{"property": "formation energy and charge levels of a defect in a 2D semiconductor or insulator", "host": "monolayer MoS₂ (2H) under 2% biaxial tension", "formula": "MoS2", "defect": "Au on a site of S", "symbol": "Au_S", "series": ["Atoms on a site of S, in monolayer MoS₂ under 2% biaxial tension, with what is put in changing", "Au_S in monolayer MoS₂, with the biaxial strain changing"], "method": "Plane-wave PAW DFT in our DFT code, on a free-standing monolayer that repeats only in its plane, with no symmetry and no vibrations. r²SCAN+rVV10 made 65 rough relaxations in a cell of 48 sites at one k-point, from different sites, remade bonds, random moves and net spins, and from the lowest neutral shapes among 120 relaxations in a learned potential. The search had no starts from the learned potential PET-MAD. In 3,051 other cases its starts gave a neutral form over 0.1 eV (4% of a typical gap) below the other first starts' in 1.0%, and such a form of another defect in 2.4%. That test covered only neutral states. r²SCAN+rVV10 relaxed the lowest few at each charge in the main cell of 108 sites at Γ, and HSE06, which has no dispersion here, relaxed the lowest few of those, and each charge's shape at the next. r²SCAN+rVV10 also tried HSE06's lowest. rev-vdW-DF2 relaxed only r²SCAN+rVV10's lowest, or failing that HSE06's. Each of these three functionals has its own lattice, which is strained and held. Forces were brought under 0.025 eV/Å. The charges from −2 to +2 were tried. The screened hybrid is a single point on HSE06's structure. It is r²SCAN with a share of exact exchange that follows the sheet's calculated screening, from 6% at short range to 100% at long range. Spin–orbit coupling is only in the values that name it, which are single points with any moment along the normal. Each listed charge's lowest state in the main cell was tested by our DFT code's search for lower electronic states. A charged cell is corrected to a lone defect by our own form of the dielectric-slab correction (after Komsa and others, Phys. Rev. X 4, 031044), with r²SCAN+rVV10's static polarisabilities and the far atoms' potentials.", "lab_check_and_known_error": "This kind missed its lab check for levels, sites and ionisation energies, and passed it for the type of doping. The levels were measured by tunnelling in Mo and W dichalcogenides on substrates, while these sheets are free, and are themselves uncertain by 0.1 to 0.35 eV. With spin–orbit shifts added, HSE06's one-electron levels missed 21 measured depths by 0.30 eV on average (14% of the gap, against a mark of 10%), mostly by being shallower, and ordered 87% of clearly different pairs rightly. Its charge transition levels missed 12 by 0.29 eV (15%), the screened hybrid's by 0.27 (14%), and both ordered only 55% rightly. HSE06 had the measured type of doping in 24 of 26 cases, and the site, shape or spin in 10 of 14, some of them measured on thicker crystals, and two hosts' ionisation energies missed by 3% on average. Before doubtful measurements were set aside those were 25 of 29, 10 of 15 and, for three hosts, 6%. No formation energy was checked against a measurement. In r²SCAN+rVV10, and mostly in Mo and W dichalcogenides, a cell about twice as large moved formation energies and levels by 0.02 eV on average (under 1% of the mean energy or gap), though a shallow carrier's can move by 0.2. In that functional VASP repeated 49 formation energies to 0.02 eV on average (0.7% of their mean size), and 99 levels to under 0.01 eV (0.3% of the gap). In 59 cases from across this kind, a search with three times the starts found an HSE06 state that was over 0.1 eV lower (4% of a typical gap) at 10 of 195 charges, by up to 0.85 eV, though at none in a Mo or W dichalcogenide.", "definitions": "A defect counts as named while its guests stay near their sites and no other atom leaves its own by most of a bond. Other defects of the same atoms, such as swaps, weren't searched in full. Charge transition levels are thermodynamic, between the lowest shapes and spins found at each charge, and include the weakly screened energy of charging a sheet in vacuum. Of the band gaps, only the screened hybrid's and G₀W₀'s have that energy too, so a level just beyond another method's edge (a negative depth) can be inside a free sheet's gap. The screened hybrid's depths can be a few tenths of an eV too large, as its gap is mostly wider than G₀W₀'s and lacks spin–orbit coupling. A substrate or a dielectric would narrow the gap, and make donors and acceptors shallower. A carrier spreads over the cell if its mean weight on the outer half of the atoms is over 60% of that on all. A charge that is only such a carrier isn't counted, and a method that doesn't hold a charge has no value for its levels. A defect that is positive at mid-gap acts as a donor, and one that is negative as an acceptor, while a neutral one may still be a deep trap. There two charges are given where a level lies within 0.1 eV, and a neutral defect's spread carrier counts as given up. The screening length is 2π times the in-plane polarisability. One-electron levels are Kohn–Sham eigenvalues above that method's valence band, aligned by the far atoms with no charge correction. They're among the ten bands on either side of the last filled one, less those that spread over the cell. Without spin or spin–orbit coupling each holds two electrons. HSE06's solid reservoirs have r²SCAN+rVV10's cells, which are scaled to its own minimum unless they hold layers, chains or molecules. In a limit that is rich in one of the host's elements, the monolayer sets the other's, and no further compound is considered. A method in which the monolayer is unstable against its elements has no such limits. Heights count from the bent sheet, and nearest atoms are in Å from the defect's middle, with z along the normal. Moments are Hirshfeld's. A small v is a vacancy.", "notes": ["At the charge +2, r²SCAN+rVV10 didn't hold a further hole at the defect.", "At the charge -2, HSE06 didn't hold a further electron at the defect."], "host_values": {"lattice_constants_Å": {"HSE06": [3.213], "r²SCAN+rVV10": [3.236], "rev-vdW-DF2": [3.233]}, "bonds_in_HSE06_Å": {"Mo–S": [2.4]}, "band_gap_eV": {"HSE06": 1.75, "screened hybrid": 2.24, "r²SCAN+rVV10": 1.29, "rev-vdW-DF2": 1.31, "r²SCAN+rVV10 with spin–orbit coupling": 1.29}, "valence_band_from_the_vacuum_eV": {"HSE06": -6.28, "screened hybrid": -6.51, "r²SCAN+rVV10": -6.02, "rev-vdW-DF2": -6.06, "r²SCAN+rVV10 with spin–orbit coupling": -6.01}, "static_screening_length_in_r²SCAN+rVV10_Å": 43.9, "formation_energy_eV_per_formula_unit": {"HSE06": -2.88, "r²SCAN+rVV10": -2.74, "rev-vdW-DF2": -2.64}}, "formation_energy_when_neutral_eV": {"from fcc Au and α-S": {"HSE06": 3.33, "r²SCAN+rVV10": 3.52, "rev-vdW-DF2": 3.32}, "on the two limits": "They are lower bounds, since a guest's own compounds with the host's elements may form first, which can raise them by several eV.", "Mo-rich, with Au from fcc Au": {"HSE06": 1.89, "r²SCAN+rVV10": 2.15, "rev-vdW-DF2": 2.0}, "S-rich, with Au from fcc Au": {"HSE06": 3.33, "r²SCAN+rVV10": 3.52, "rev-vdW-DF2": 3.32}}, "charge_with_the_Fermi_level_at_mid_gap": {"HSE06": "0", "screened hybrid": "0", "r²SCAN+rVV10": "0", "rev-vdW-DF2": "0"}, "charges_stable_within_the_gap": {"HSE06": [1, 0, -1], "screened hybrid": [1, 0, -1]}, "charge_transition_levels": [{"transition": "(+1/0)", "from_the_vacuum_eV": {"HSE06": -5.61, "screened hybrid": -5.58, "r²SCAN+rVV10": -5.6, "rev-vdW-DF2": -5.59, "r²SCAN+rVV10 with spin–orbit coupling": -5.62}, "above_the_valence_band_eV": {"HSE06": 0.67, "screened hybrid": 0.92, "r²SCAN+rVV10": 0.41, "rev-vdW-DF2": 0.46, "r²SCAN+rVV10 with spin–orbit coupling": 0.4}, "below_the_conduction_band_eV": {"HSE06": 1.09, "screened hybrid": 1.32, "r²SCAN+rVV10": 0.88, "rev-vdW-DF2": 0.85, "r²SCAN+rVV10 with spin–orbit coupling": 0.89}}, {"transition": "(0/-1)", "from_the_vacuum_eV": {"HSE06": -4.75, "screened hybrid": -4.71, "r²SCAN+rVV10": -4.74, "rev-vdW-DF2": -4.7, "r²SCAN+rVV10 with spin–orbit coupling": -4.74}, "above_the_valence_band_eV": {"HSE06": 1.52, "screened hybrid": 1.8, "r²SCAN+rVV10": 1.28, "rev-vdW-DF2": 1.36, "r²SCAN+rVV10 with spin–orbit coupling": 1.27}, "below_the_conduction_band_eV": {"HSE06": 0.23, "screened hybrid": 0.44, "r²SCAN+rVV10": 0.02, "rev-vdW-DF2": -0.05, "r²SCAN+rVV10 with spin–orbit coupling": 0.01}}], "agreement_of_the_methods": "HSE06, r²SCAN+rVV10 and rev-vdW-DF2 agree on the sign of the formation energy from the elements, and span 0.20 eV, or 6% of the largest. HSE06, screened hybrid, r²SCAN+rVV10 and rev-vdW-DF2 agree on its charge at mid-gap. From the vacuum, the 4 functionals' (+1/0) levels span 0.03 eV, or 2% of HSE06's gap. From the vacuum, the 4 functionals' (0/-1) levels span 0.05 eV, or 3% of HSE06's gap.", "states": [{"charge": 1, "method": "HSE06", "net_spin_μB": 0, "structure": "One Au lies 0.46 Å outwards from a site of S, with 3 Mo at 2.74 Å.", "Bader_charges_e": ["Au -0.16"], "one_electron_levels_in_the_gap_eV": {"HSE06": ["1.32 (×2): empty, 64% on Mo, 25% on S, 11% on Au"], "r²SCAN+rVV10 with spin–orbit coupling": ["0.75 (×2): empty", "0.84 (×2): empty"]}, "charge_correction_eV": 0.79, "nearest_atoms": ["Au 0.00 0.00 2.00", "Mo 0.00 -1.88 0.00", "Mo 1.63 0.94 0.00", "Mo -1.63 0.94 0.00", "S 0.00 0.00 -1.46", "S 3.20 0.00 1.53", "S 1.60 -2.78 1.53", "S 1.60 2.78 1.53", "S -3.20 0.00 1.53", "S -1.60 -2.78 1.53", "S -1.60 2.78 1.53"]}, {"charge": 0, "method": "HSE06", "net_spin_μB": 1, "structure": "One Au lies 0.43 Å outwards from a site of S, with 3 Mo at 2.72, 2.74 and 2.78 Å.", "largest_moments_μB": ["Mo 0.52", "Mo 0.37", "Mo -0.09", "Au 0.08"], "Bader_charges_e": ["Au -0.20"], "one_electron_levels_in_the_gap_eV": {"HSE06": ["0.68: up, filled, 63% on Mo, 26% on S, 11% on Au", "1.48: up, empty, 67% on Mo, 23% on S, 10% on Au", "1.62: down, empty, 70% on Mo, 23% on S, 8% on Au"], "r²SCAN+rVV10 with spin–orbit coupling": ["0.69: filled", "0.98: empty", "1.08: empty", "1.24: empty"]}, "nearest_atoms": ["Au 0.00 0.00 1.96", "Mo 0.01 -1.89 0.01", "Mo 1.67 0.90 -0.02", "Mo -1.69 0.92 -0.05", "S 0.00 -0.01 -1.47", "S -1.61 -2.78 1.53", "S 1.61 2.74 1.52", "S -1.62 2.74 1.51", "S 1.61 -2.79 1.53", "S -3.23 -0.02 1.52", "S 3.23 -0.03 1.53"]}, {"charge": -1, "method": "HSE06", "net_spin_μB": 2, "structure": "One Au lies 0.39 Å outwards from a site of S, with 3 Mo at 2.75 Å.", "largest_moments_μB": ["Mo 0.61", "Mo 0.61", "Mo 0.61", "Au 0.18", "Mo -0.10", "Mo -0.10", "Mo -0.10"], "Bader_charges_e": ["Au -0.24"], "one_electron_levels_in_the_gap_eV": {"HSE06": ["0.84 (×2): up, filled, 64% on Mo, 24% on S, 11% on Au", "0.12: down, filled, 60% on Mo, 39% on S"], "r²SCAN+rVV10 with spin–orbit coupling": ["0.11: filled", "0.83: filled", "0.91: filled"]}, "charge_correction_eV": 0.68, "nearest_atoms": ["Au 0.00 0.00 1.91", "Mo 0.00 -1.93 -0.04", "Mo 1.67 0.97 -0.04", "Mo -1.67 0.97 -0.04", "S 0.00 0.00 -1.47", "S 1.61 -2.79 1.52", "S -1.61 2.78 1.52", "S 3.22 0.00 1.52", "S 1.61 2.78 1.52", "S -3.22 0.00 1.52", "S -1.61 -2.79 1.52"], "next_states_found": [{"higher_by_eV": {"HSE06": 0.16}, "net_spin_μB": 0, "structure": "One Au lies 0.40 Å outwards from a site of S, with 3 Mo at 2.73 (×2) and 2.79 Å. Its moments are opposed (a broken-symmetry state), so this isn't a true gap between multiplets."}]}], "run_times": ["r²SCAN+rVV10 single point in our DFT code (48 atoms): 21 s on 4 vCPUs (Intel Xeon).", "r²SCAN+rVV10 rough relaxations of the search, up to eight in turn, in our DFT code, 16 runs (48 atoms): 36 to 1,519 s each on 4 vCPUs (AMD EPYC 9755).", "relaxations with a learned potential, and not DFT (48 atoms): 3 s on one shared H100.", "r²SCAN+rVV10 single point in our DFT code, 5 runs (108 atoms): 36 to 196 s each on 16 vCPUs (AMD EPYC 9755, Intel Xeon).", "r²SCAN+rVV10 relaxation in our DFT code, 9 runs (108 atoms): 79 to 466 s each on 16 vCPUs (AMD EPYC 9755).", "HSE06 single point in our DFT code (108 atoms): 9 s on one H200.", "HSE06 relaxation in our DFT code, 5 runs (108 atoms): 11 to 19 s each on one H100.", "HSE06 search for a lower electronic state in our DFT code, 3 runs (108 atoms): 38 to 44 s each on one H100.", "r²SCAN+rVV10 search for a lower electronic state in our DFT code, 4 runs (108 atoms): 386 to 1,052 s each on 16 vCPUs (AMD EPYC 9755).", "screened hybrid single point in our DFT code (108 atoms): 485 s on 16 vCPUs (AMD EPYC).", "screened hybrid single point with a search for a lower electronic state in our DFT code, 3 runs (108 atoms): 41 to 86 s each on one H100.", "rev-vdW-DF2 single point in our DFT code (108 atoms): 69 s on 16 vCPUs (Intel Xeon).", "rev-vdW-DF2 relaxation with a search for a lower electronic state in our DFT code, 3 runs (108 atoms): 112 to 404 s each on 16 vCPUs (AMD EPYC 9755).", "r²SCAN+rVV10 spin–orbit single point in our DFT code (108 atoms): 188 s on 32 vCPUs (Intel Xeon).", "r²SCAN+rVV10 spin–orbit single point with a search for a lower electronic state in our DFT code, 3 runs (108 atoms): 17 to 36 s each on one H100."]}